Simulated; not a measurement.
{"formula": "MnAu6Ga2", "space_group": "C2/c", "property": "plasma frequency and Fermi velocity", "method": {"name": "r²SCAN", "program": "The DFT code and BoltzTraP2 26.3.1", "known_error": "In our tests on 28 metals, its plasma frequencies missed the measured ones by 13% in the median and were mostly too high, most of all in the magnets Fe and FeSn, at 1.7 and 2.6 times the measured."}, "notes": ["BoltzTraP2 interpolated the bands from 4131 irreducible k-points. The sums over the Fermi surface are at 300 K, without spin–orbit coupling. The plasma frequency is Drude's, unscreened. All electrons are taken to have one mean free path λ, which isn't calculated. Correlations that make electrons heavier are left out.", "These are the figures of the magnetic order that is given, and can change much with that order.", "The remaining notes are on the crystal's structure and ground state.", "r²SCAN can give a metal moments that are too large, or that the real one lacks, and can choose the wrong order."], "caution": "The crystal's structure or ground state is in some doubt; see the notes after the results.", "values": {"plasma_frequency_eV": 5.12, "rms_fermi_velocity_1e5_m_per_s": 7.64, "resistivity_times_mean_free_path_1e-16_ohm_m2": 15.5, "lowest_plasma_frequency_eV": 4.29, "highest_plasma_frequency_eV": 5.88, "resistivity_times_mean_free_path_along_best_axis_1e-16_ohm_m2": 12.0, "resistivity_times_mean_free_path_along_worst_axis_1e-16_ohm_m2": 20.8, "spin_polarisation_of_current_percent": 26}, "structure": {"cell": {"a": 16.234, "b": 9.197, "c": 4.283, "beta": 98.76}, "sites": [["Mn", "4e", 0, 0.1365, 0.25], ["Au", "8f", 0.0645, 0.3888, 0.5379], ["Au", "8f", 0.1061, 0.1045, 0.8047], ["Au", "8f", 0.246, 0.1052, 0.3557], ["Ga", "8f", 0.1599, 0.3373, 0.1039]], "relaxed_in": "r²SCAN", "starting_structure": "a calculated one from the Alexandria database"}, "ground_state": {"method": "r²SCAN", "program": "dft", "energy_above_hull_meV_per_atom": 68, "magnetic_order": "ferromagnetic", "kind_of_order_is_decided_in_this_method": false}, "notes_on_the_results": {"notes": ["The plasma frequency is 5.88 eV at 4° from c, 5.06 at 4° from the normal to the bc plane and 4.29 along b, with a root mean square of 5.12.", "The resistivity times λ is 12.0 × 10⁻¹⁶ Ω m² at 3° from c, 16.2 at 3° from the normal to the bc plane and 20.8 along b, with a harmonic mean of 15.5.", "The mean plasma frequency is 4.06 eV for the majority spin and 3.12 eV for the minority spin, which add in squares. In these sums the two spins have 0.14 and 0.16 states per eV and atom, with root-mean-square velocities of 8.93 and 6.34 × 10⁵ m/s. With one relaxation time, the current's spin polarisation is 26%, in favour of the majority spin.", "The remaining notes are on the crystal's structure and ground state.", "The magnetic order is undecided, since the lowest states are too close to rank with confidence."]}, "run_times": {"this_property": ["r²SCAN single point with band energies, 35 runs (18 atoms, 324 k-points, spin-polarised): from 76 s (bands at 199 k-points) to 3.9 min (bands at 258 k-points) on 16 vCPUs, summing to 89 min.", "BoltzTraP2, band interpolation and Boltzmann transport, 4 runs (18 atoms): from 9 s (17 bands, 75 irreducible k-points) to 24 s (18 bands, 1,439 irreducible k-points) on 4 vCPUs (AMD EPYC), summing to 58 s.", "BoltzTraP2, band interpolation and Boltzmann transport (18 atoms, 18 bands, 4,131 irreducible k-points): 51 s on 32 vCPUs (Intel Xeon).", "Together these used 24 vCPU-hours."]}}